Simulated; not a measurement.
{"material": "Hf0.5Zr0.5O2 with Si on 6.25% of the cation sites and uncompensated vacancies on 3.12% of the O sites, stress-free", "wanted": "its permittivity, stiffness and piezoelectric constants", "series": ["Hf0.5Zr0.5O2 with 2 Si on cation sites and n uncompensated anion vacancies, in a cell of 32 formula units, stress-free: the number n changes", "Hf0.5Zr0.5O2 with n Si on cation sites and 2 uncompensated anion vacancies, in a cell of 32 formula units, stress-free: the number n changes", "Fluorite oxides with 2 Si on cation sites and 2 uncompensated anion vacancies, in a cell of 32 formula units, stress-free: the host changes", "Hf0.5Zr0.5O2 with 2 X on cation sites and 2 uncompensated anion vacancies, in a cell of 32 formula units, stress-free: the element X changes"], "method": "Plane-wave PAW DFT in our DFT code, at 0 K, in a neutral periodic cell of 32 formula units, Hf15Zr15Si2O62, with a smooth cutoff centred at 570 eV (510 in HSE06). Structures were searched with the learned potential PET-MAD, and relaxed on the forces of r²SCAN+rVV10. The cations are in one fixed quasi-random arrangement. Vacancies and guest anions are on the lowest sites that a search of each stress-free phase found. The search for the tetragonal phase leans against forms in which Hf and Zr lose their eighth bond, so such a form can lie lower. The cell's edges are relaxed and its angles held, but for the monoclinic one. Values in r²SCAN, PBEsol, LDA and HSE06 are each relaxed again in that functional, on its own lattice. Gaps are between the last filled and the first empty level on four k-points that include Γ, after a search for lower electronic states. Optical permittivities and Born charges are by perturbation theory, on k-points that our DFT code refines. The ions' harmonic response, the stiffness and the Berry phases are by finite differences on the k-point (¼, ¼, ¼), and in HSE06 on those four points.", "definitions": "Permittivities are relative and at fixed strain, stiffnesses are at fixed field, and piezoelectric constants are the proper ones. All are those of one domain, with no part from moving walls, hopping defects or a change of phase. Axes 1, 2 and 3 are x, y and z, which lie along or near each cell's a, b and c. In the polar phase a is the long axis, and c points along the polarisation as counted from the fluorite structure. The tetragonal phase has a cell like the fluorite's, and its fourfold axis is that of its largest shift, which is usually a. d33f is along c, with the plane across it clamped. A mean is a third of the trace. The effective polar frequency is that at which one vibration with all the Born charges' strength would give the ions' part of the permittivity. The shifts are means along axis 3, for a field or a strain along it, and linearity is tested only there. Coordinations are Hoppe's effective ones.", "known_errors": ["Mean errors of r²SCAN+rVV10 against measurements at room temperature, with marks that were set beforehand: monoclinic and polar fluorites' static permittivity, 17% on 4 values (mark 25%); bulk yttria-stabilised zirconia's static permittivity, 21% on 4 values (mark 20%) and 44% on 1 change with doping, which misses; doped tetragonal and cubic films' static permittivity, 41% on 6 values (mark 25%), which misses; yttria-stabilised zirconia's optical permittivity, 9% on 1 value (mark 10%).", "For HfO2 and its alloys alone, the sizes were off by these amounts: static permittivity −31 to +145% (8 values).", "For ZrO2 and its alloys alone, the sizes were off by these amounts: static permittivity −11 to +27% (6 values); optical permittivity +9% (1 value).", "Laboratories differ by up to about half on these permittivities. Stiffnesses, piezoelectric constants, strained films and uncompensated vacancies weren't checked against measurements.", "Against denser k-meshes, in one or two doped cells, the semilocal permittivities, stiffnesses and e33 moved by 0.2% at most, and the shears' e by under 2%, but the one k-point splits tetragonal HfO2's two equal principal values by up to 6%.", "In 16 polar cells VASP, along our DFT code's patterns of shifts, differed on average by 2.9% in the ions' part of ε33, 3.7% in e33 and 0.6% in C33.", "In 3 doped hafnias, the standard deviation between two or three quasi-random arrangements was 0 to 2% in the monoclinic phase's mean static permittivity, 1 to 5% in the polar one's, 18 to 39% in the tetragonal one's and 7 to 43% in e33.", "In 5 doped zirconias, the standard deviation between two or three quasi-random arrangements was 0 to 1% in the monoclinic phase's mean static permittivity, 1 to 10% in the polar one's, 2 to 7% in the tetragonal one's and 3 to 32% in e33."], "doubts": ["Some of these results are doubtful; see the notes after them."], "phases": {"polar orthorhombic (Pca2₁)": {"mean_static_permittivity": {"r²SCAN+rVV10": 26.2, "r²SCAN": 27.2, "PBEsol": 27.9, "LDA": 26.5, "HSE06": 26.5}, "static_permittivity_11_22_33": {"r²SCAN+rVV10": [19.2, 27.9, 31.4], "r²SCAN": [19.6, 29.3, 32.9], "PBEsol": [20.4, 30.0, 33.3], "LDA": [19.5, 28.3, 31.7], "HSE06": [19.1, 27.8, 32.6]}, "mean_optical_permittivity": {"r²SCAN+rVV10": 5.1, "r²SCAN": 5.06, "PBEsol": 5.58, "LDA": 5.62, "HSE06": 4.71}, "e33_C_per_m2": {"r²SCAN+rVV10": -1.47, "r²SCAN": -1.7, "PBEsol": -1.39, "LDA": -1.25, "HSE06": -2.04}, "e31_C_per_m2": {"r²SCAN+rVV10": -1.31, "r²SCAN": -1.9, "PBEsol": -1.22, "LDA": -0.67, "HSE06": -2.31}, "e32_C_per_m2": {"r²SCAN+rVV10": -1.12, "r²SCAN": -1.25, "PBEsol": -1.12, "LDA": -1.03, "HSE06": -1.41}, "e15_C_per_m2": {"r²SCAN+rVV10": -0.16, "r²SCAN": -0.28, "PBEsol": -0.14, "LDA": 0.0, "HSE06": -0.36}, "e24_C_per_m2": {"r²SCAN+rVV10": 0.73, "r²SCAN": 0.64, "PBEsol": 0.81, "LDA": 0.92, "HSE06": 0.46}, "d33_pm_per_V": {"r²SCAN+rVV10": -3.7, "r²SCAN": -5.9, "PBEsol": -3.7, "LDA": -3.0, "HSE06": -17.1}, "d31_pm_per_V": {"r²SCAN+rVV10": -3.6, "r²SCAN": -8.9, "PBEsol": -3.4, "LDA": -0.4, "HSE06": -22.8}, "d32_pm_per_V": {"r²SCAN+rVV10": -1.0, "r²SCAN": -0.5, "PBEsol": -1.3, "LDA": -1.7, "HSE06": -0.7}, "d15_pm_per_V": {"r²SCAN+rVV10": -4.5, "r²SCAN": -13.2, "PBEsol": -4.4, "LDA": 0.1, "HSE06": -46.2}, "d24_pm_per_V": {"r²SCAN+rVV10": 9.3, "r²SCAN": 8.2, "PBEsol": 11.2, "LDA": 12.3, "HSE06": 4.7}, "d33f_pm_per_V": {"r²SCAN+rVV10": -4.92, "r²SCAN": -7.71, "PBEsol": -5.05, "LDA": -3.66, "HSE06": -17.94}, "C11_C22_C33_GPa": {"r²SCAN+rVV10": [310, 377, 382], "r²SCAN": [277, 367, 369], "PBEsol": [300, 360, 366], "LDA": [340, 383, 391], "HSE06": [255, 369, 362]}, "C23_C13_C12_GPa": {"r²SCAN+rVV10": [129, 99, 125], "r²SCAN": [121, 78, 111], "PBEsol": [125, 99, 122], "LDA": [137, 122, 140], "HSE06": [115, 60, 102]}, "C44_C55_C66_GPa": {"r²SCAN+rVV10": [77, 39, 89], "r²SCAN": [75, 25, 83], "PBEsol": [71, 35, 85], "LDA": [74, 49, 94], "HSE06": [78, 13, 83]}, "Hill_bulk_and_shear_moduli_GPa": {"r²SCAN+rVV10": [194, 81], "r²SCAN": [173, 70], "PBEsol": [188, 76], "LDA": [211, 86], "HSE06": [145, 57]}, "gap_eV": {"r²SCAN+rVV10": 1.58, "r²SCAN": 1.59, "PBEsol": 1.29, "LDA": 1.21, "HSE06": 2.25}, "lattice_constants_A": {"r²SCAN+rVV10": [5.259, 5.031, 5.04], "r²SCAN": [5.281, 5.043, 5.054], "PBEsol": [5.246, 5.028, 5.033], "LDA": [5.192, 4.991, 4.993], "HSE06": [5.276, 5.036, 5.05]}, "what_explains_them_in_r²SCAN+rVV10": {"volume_per_cation_site_A3": 33.34, "density_g_per_cm3": 7.927, "by_element": {"Si": {"coordination": 3.9, "bond_A": 1.759, "bader_charge_e": 2.15, "mean_born_charge_e": 3.16, "shift_against_O_pm_per_MV_per_cm": 0.32, "shift_against_O_pm_per_percent_of_strain": -0.46}, "Hf": {"coordination": 6.3, "bond_A": 2.113, "bader_charge_e": 2.72, "mean_born_charge_e": 5.31, "shift_against_O_pm_per_MV_per_cm": 1.17, "shift_against_O_pm_per_percent_of_strain": -0.97}, "Zr": {"coordination": 6.4, "bond_A": 2.137, "bader_charge_e": 2.65, "mean_born_charge_e": 5.21, "shift_against_O_pm_per_MV_per_cm": 1.13, "shift_against_O_pm_per_percent_of_strain": -1.1}, "O": {"coordination": 3.1, "bond_A": 2.094, "bader_charge_e": -1.37, "mean_born_charge_e": -2.65}}, "largest_shear_stress_that_the_held_shape_leaves_GPa": 0.6, "anions'_mean_polar_shift_A": 0.208, "vacancies'_and_guest_anions'_sites": [{"what": "anion vacancy", "bonded_sites": ["Hf", "Si", "Zr", "Zr"], "nearest_dopant_A": 2.1, "nearest_vacancy_A": 2.5}, {"what": "anion vacancy", "bonded_sites": ["Si", "Zr", "Zr"], "nearest_dopant_A": 2.1, "nearest_vacancy_A": 2.5}], "effective_polar_frequency_per_cm": 286, "ions'_part_of_the_permittivity_33": {"linear": 26.3, "between fields of ±1 MV/cm": 26.3}, "with_the_ions_clamped": {"e33_C_per_m2": 0.51, "C33_GPa": 453}, "ions'_part_of_e33_C_per_m2": {"linear": -1.98, "between strains of ±0.5%": -1.99}}}, "tetragonal (P4₂/nmc)": {"mean_static_permittivity": {"r²SCAN+rVV10": 33.5, "r²SCAN": 32.1, "PBEsol": 36.0, "LDA": 35.4, "HSE06": 30.2}, "static_permittivity's_principal_values": {"r²SCAN+rVV10": [19.0, 34.8, 46.8], "r²SCAN": [18.9, 34.6, 42.8], "PBEsol": [20.1, 36.9, 51.2], "LDA": [20.2, 37.5, 48.3], "HSE06": [18.8, 32.1, 39.7]}, "mean_optical_permittivity": {"r²SCAN+rVV10": 5.15, "r²SCAN": 5.12, "PBEsol": 5.65, "LDA": 5.7, "HSE06": 4.76}, "Hill_bulk_and_shear_moduli_GPa": {"r²SCAN+rVV10": [152, 52]}, "gap_eV": {"r²SCAN+rVV10": 1.18, "r²SCAN": 1.15, "PBEsol": 0.9, "LDA": 0.87, "HSE06": 1.79}, "lattice_constants_A": {"r²SCAN+rVV10": [5.183, 5.059, 5.049], "r²SCAN": [5.208, 5.071, 5.065], "PBEsol": [5.172, 5.054, 5.044], "LDA": [5.11, 5.014, 4.999], "HSE06": [5.193, 5.066, 5.057]}, "share_of_Hf_and_Zr_with_eight_bonds_of_those_that_vacancies_allow": {"r²SCAN+rVV10": 0.58, "r²SCAN": 0.44, "PBEsol": 0.58, "LDA": 0.8, "HSE06": 0.49}, "what_explains_them_in_r²SCAN+rVV10": {"volume_per_cation_site_A3": 33.1, "density_g_per_cm3": 7.987, "by_element": {"Si": {"coordination": 3.5, "bond_A": 1.706, "bader_charge_e": 2.56, "mean_born_charge_e": 3.34, "shift_against_O_pm_per_MV_per_cm": 0.76}, "Hf": {"coordination": 6.4, "bond_A": 2.121, "bader_charge_e": 2.73, "mean_born_charge_e": 5.32, "shift_against_O_pm_per_MV_per_cm": 1.58}, "Zr": {"coordination": 6.3, "bond_A": 2.141, "bader_charge_e": 2.62, "mean_born_charge_e": 5.17, "shift_against_O_pm_per_MV_per_cm": 1.8}, "O": {"coordination": 3.0, "bond_A": 2.083, "bader_charge_e": -1.38, "mean_born_charge_e": -2.65}}, "largest_shear_stress_that_the_held_shape_leaves_GPa": 1.1, "anions'_mean_tetragonal_shift_along_a_b_c_A": [0.31, 0.02, 0.08], "vacancies'_and_guest_anions'_sites": [{"what": "anion vacancy", "bonded_sites": ["Hf", "Si", "Zr", "Zr"], "nearest_dopant_A": 2.1, "nearest_vacancy_A": 2.6}, {"what": "anion vacancy", "bonded_sites": ["Si", "Zr", "Zr", "Zr"], "nearest_dopant_A": 2.4, "nearest_vacancy_A": 2.6}], "effective_polar_frequency_per_cm": 246, "ions'_part_of_the_permittivity_33": {"linear": 39.4, "between fields of ±1 MV/cm": 39.3}}}, "monoclinic (P2₁/c)": {"mean_static_permittivity": {"r²SCAN+rVV10": 19.1, "r²SCAN": 19.5, "PBEsol": 20.0, "LDA": 19.3, "HSE06": 19.0}, "static_permittivity's_principal_values": {"r²SCAN+rVV10": [16.2, 19.6, 21.5], "r²SCAN": [16.5, 20.1, 22.0], "PBEsol": [17.1, 20.5, 22.4], "LDA": [16.6, 19.8, 21.6], "HSE06": [16.1, 19.5, 21.3]}, "mean_optical_permittivity": {"r²SCAN+rVV10": 4.98, "r²SCAN": 4.96, "PBEsol": 5.47, "LDA": 5.51, "HSE06": 4.61}, "Hill_bulk_and_shear_moduli_GPa": {"r²SCAN+rVV10": [194, 89]}, "gap_eV": {"r²SCAN+rVV10": 1.54, "r²SCAN": 1.54, "PBEsol": 1.18, "LDA": 1.11, "HSE06": 2.15}, "lattice_constants_A": {"r²SCAN+rVV10": [5.331, 5.11, 5.112], "r²SCAN": [5.349, 5.126, 5.124], "PBEsol": [5.317, 5.105, 5.117], "LDA": [5.265, 5.061, 5.08], "HSE06": [5.339, 5.127, 5.116]}, "what_explains_them_in_r²SCAN+rVV10": {"angles_deg": [90.0, 90.0, 99.5], "volume_per_cation_site_A3": 34.34, "density_g_per_cm3": 7.697, "by_element": {"Si": {"coordination": 3.4, "bond_A": 1.753, "bader_charge_e": 2.2, "mean_born_charge_e": 3.24, "shift_against_O_pm_per_MV_per_cm": 0.26}, "Hf": {"coordination": 6.5, "bond_A": 2.117, "bader_charge_e": 2.71, "mean_born_charge_e": 5.21, "shift_against_O_pm_per_MV_per_cm": 0.55}, "Zr": {"coordination": 6.3, "bond_A": 2.126, "bader_charge_e": 2.64, "mean_born_charge_e": 5.17, "shift_against_O_pm_per_MV_per_cm": 0.58}, "O": {"coordination": 3.1, "bond_A": 2.09, "bader_charge_e": -1.37, "mean_born_charge_e": -2.62}}, "largest_shear_stress_that_the_held_shape_leaves_GPa": 0.6, "vacancies'_and_guest_anions'_sites": [{"what": "anion vacancy", "bonded_sites": ["Si", "Zr", "Zr"], "nearest_dopant_A": 2.1, "nearest_vacancy_A": 2.6}, {"what": "anion vacancy", "bonded_sites": ["Hf", "Si", "Zr"], "nearest_dopant_A": 2.1, "nearest_vacancy_A": 2.6}], "effective_polar_frequency_per_cm": 345, "ions'_part_of_the_permittivity_33": {"linear": 14.5, "between fields of ±1 MV/cm": 14.5}}}}, "changes": {"from": "Hf0.5Zr0.5O2 with Si on 6.25% of the cation sites, stress-free", "the polar phase's mean static permittivity": {"r²SCAN+rVV10": 1.2, "r²SCAN": 1.0, "PBEsol": 1.6, "LDA": 1.4, "methods_agree_on_the_sign": "yes", "note": "In at least one method the other case's polar cell is far from its pure phase and is stable only as it's held."}, "the polar phase's e33, in C/m²": {"r²SCAN+rVV10": 0.31, "r²SCAN": 0.28, "PBEsol": 0.32, "LDA": 0.4, "methods_agree_on_the_sign": "yes", "note": "In at least one method the other case's polar cell is far from its pure phase and is stable only as it's held."}, "the polar phase's d33 with its plane clamped, in pm/V": {"r²SCAN+rVV10": 0.06, "r²SCAN": 5.33, "PBEsol": -0.17, "LDA": 0.51, "methods_agree_on_the_sign": "no", "note": "In at least one method the other case's polar cell is far from its pure phase and is stable only as it's held."}, "the tetragonal phase's mean static permittivity": {"methods_agree_on_the_sign": "yes", "note": "In at least one method the other case's tetragonal cell is far from its pure phase and is stable only as it's held."}, "the monoclinic phase's mean static permittivity": {"r²SCAN+rVV10": 1.2, "r²SCAN": 1.3, "PBEsol": 1.2, "LDA": 1.1, "HSE06": 1.3, "methods_agree_on_the_sign": "yes"}}, "r²SCAN+rVV10_structure_of_the_polar_phase": {"cell_A": [[10.518, 0.0, 0.0], [0.0, 10.063, 0.0], [0.0, 0.0, 10.081]], "fractional_positions": {"Si": "0.9349 0.0523 0.0374; 0.7840 0.5024 0.7346", "Hf": "0.9870 0.9883 0.4923; 0.0238 0.7598 0.2469; 0.9920 0.4948 0.5042; 0.0084 0.2349 0.7385; 0.7399 0.7585 0.4930; 0.7411 0.2677 0.5225; 0.5114 0.7417 0.7434; 0.5241 0.7544 0.2452; 0.4737 0.4864 0.0036; 0.4836 0.4973 0.5017; 0.5088 0.2534 0.7545; 0.2761 0.9917 0.2461; 0.2329 0.7574 0.9970; 0.2368 0.7608 0.4989; 0.2243 0.2474 0.9976", "Zr": "0.0154 0.7646 0.7544; 0.9794 0.4937 0.9896; 0.0161 0.2601 0.2549; 0.7613 0.9855 0.7565; 0.7606 0.0088 0.2386; 0.7337 0.7306 0.9759; 0.7722 0.4910 0.2589; 0.7336 0.2631 0.0008; 0.5012 0.9940 0.9941; 0.4909 0.9903 0.5023; 0.5243 0.2608 0.2638; 0.2642 0.9817 0.7579; 0.2554 0.4877 0.7477; 0.2654 0.4884 0.2502; 0.2435 0.2508 0.4980", "O": "0.8576 0.8484 0.8651; 0.8861 0.8604 0.6127; 0.8670 0.8555 0.3539; 0.9165 0.5934 0.8135; 0.8146 0.5914 0.5833; 0.9357 0.5959 0.3339; 0.8246 0.6009 0.0890; 0.8169 0.3944 0.8716; 0.8918 0.3773 0.6424; 0.8707 0.3561 0.3860; 0.8887 0.3570 0.1208; 0.9132 0.1109 0.8783; 0.8448 0.1184 0.6188; 0.9287 0.0969 0.3319; 0.6090 0.8686 0.8662; 0.6420 0.8926 0.6197; 0.6154 0.8925 0.3684; 0.6700 0.8741 0.1133; 0.6801 0.6198 0.8066; 0.5693 0.6634 0.5628; 0.6844 0.6544 0.3242; 0.5676 0.6486 0.0680; 0.5779 0.3523 0.9064; 0.6571 0.4008 0.6600; 0.6215 0.3951 0.3966; 0.6395 0.3906 0.1395; 0.6641 0.1279 0.8552; 0.5832 0.1566 0.5902; 0.6868 0.1596 0.3531; 0.5964 0.1314 0.1124; 0.3678 0.8459 0.8755; 0.3873 0.8525 0.6251; 0.3683 0.8552 0.3738; 0.4108 0.8676 0.1252; 0.4265 0.5828 0.8232; 0.3193 0.5938 0.5756; 0.4346 0.5919 0.3228; 0.3145 0.5922 0.0773; 0.3399 0.3552 0.8760; 0.3937 0.3576 0.6264; 0.3699 0.3603 0.3786; 0.3875 0.3496 0.1293; 0.4250 0.0902 0.8292; 0.3266 0.0910 0.5802; 0.4330 0.0980 0.3353; 0.3248 0.0919 0.0704; 0.1217 0.8847 0.8740; 0.1356 0.8923 0.6237; 0.1179 0.8950 0.3774; 0.1610 0.8717 0.1400; 0.1663 0.6398 0.8358; 0.0743 0.6558 0.5802; 0.1800 0.6569 0.3269; 0.0594 0.6602 0.0715; 0.0859 0.3722 0.8704; 0.1379 0.3813 0.6224; 0.1184 0.3950 0.3756; 0.1366 0.3884 0.1205; 0.1720 0.1488 0.8203; 0.0758 0.1504 0.5670; 0.1857 0.1580 0.3186; 0.0612 0.1441 0.0813"}}, "notes_on_the_results": {"doubts": ["In r²SCAN+rVV10, r²SCAN, PBEsol and HSE06 the polar cell lies 25 to 29% of the way from the pure phase to the tetragonal phase, so its piezoelectric constants can be far from an undistorted one's.", "The polar phase's softest strain has a modulus of 37 GPa in r²SCAN+rVV10, 22 GPa in r²SCAN, 34 GPa in PBEsol, 46 GPa in LDA and 9 GPa in HSE06, so the constants d that involve it are uncertain.", "The methods disagree widely on the polar phase's e33, in C/m²: from -2.04 to -1.25.", "In r²SCAN+rVV10, r²SCAN, PBEsol and HSE06 the tetragonal cell has distorted with the cell's own period, and only 44 to 58% of the Hf and Zr that could have eight bonds keep them. That can halve its permittivity. The other methods are in a less distorted form."]}, "run_times": ["one phase's search with PET-MAD, and its r²SCAN+rVV10 relaxations in our DFT code, 3 runs (96 atoms): 593 to 823 s each on 4 vCPUs (AMD EPYC).", "one phase's search with PET-MAD, and its r²SCAN+rVV10 relaxations in our DFT code, 3 runs (96 atoms): 344 to 672 s each on 8 vCPUs (AMD EPYC).", "r²SCAN+rVV10 single points in our DFT code with a vacancy on each distinct site, and relaxations with steps from PET-MAD, 6 runs (94 to 95 atoms): 1,797 to 2,990 s each on 8 vCPUs (AMD EPYC).", "r²SCAN+rVV10 relaxations and responses to fields and strains, for 3 phases, in our DFT code (94 atoms): 247 s on one H200.", "the phases relaxed again in r²SCAN, in our DFT code, with steps from PET-MAD (94 atoms): 757 s on 8 vCPUs (AMD EPYC).", "r²SCAN relaxations and responses to fields and strains, for 3 phases, in our DFT code (94 atoms): 142 s on one H200.", "the phases relaxed again in PBEsol, in our DFT code, with steps from PET-MAD (94 atoms): 285 s on 8 vCPUs (AMD EPYC).", "PBEsol relaxations and responses to fields and strains, for 3 phases, in our DFT code (94 atoms): 150 s on one H200.", "the phases relaxed again in LDA, in our DFT code, with steps from PET-MAD (94 atoms): 277 s on 8 vCPUs (AMD EPYC).", "LDA relaxations and responses to fields and strains, for 3 phases, in our DFT code (94 atoms): 94 s on one H200.", "HSE06 relaxations and responses to fields and strains, for 3 phases, in our DFT code (94 atoms): 547 s on one H200."]}